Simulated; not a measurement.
{"material": "amorphous Ge₃₁As₁₈Se₂₇Te₂₄", "family": "selector and phase-change alloys", "design": {"base": "Te", "second": "Ge", "second_percent": 31, "third": "Se", "third_percent": 27, "fourth": "As", "fourth_percent": 18}, "nominal_atomic_percent": {"As": 18.0, "Ge": 31.0, "Se": 27.0, "Te": 24.0}, "method": "One cell of this glass, which learned potentials quenched from the melt and DFT then relaxed. One cell's values scatter about the glass's. The melts were cooled under a load, which was chosen to bring six trial glasses near their measured densities. So fast a quench leaves more disorder than a real glass has, and the composition may really crystallise or unmix. VASP then calculated the cells in r²SCAN+rVV10 at one k-point, without spin. A cell counts as relaxed if no force is over 0.15 eV/Å. A learned potential proposes how the ions follow a strain or a field, and directions in which it slides are pinned. That can leave one cell's modulus a fifth too high. The moduli are Voigt's averages, an upper bound. Neighbours are counted within 0.4 Å of the sum of their covalent radii but not across four-membered rings, and their means are over the atoms. The mean bond length averages each kind of bond's median. The formation energy is from the elements' crystals and molecules, whose runs had their own cutoff and k-meshes, with no correction. The electrons' responses are plain r²SCAN's. The spectrum is of independent electrons on a finer mesh, with the empty bands raised by HSE06's shift. Tauc's line is fitted where α is 100,000 to 400,000 per cm. The index is at 1550 nm, from that spectrum alone. The index leaves out the defects' absorption, below the Tauc gap or under 0.25 eV in r²SCAN. A nearly gapless cell's index can be a fifth from the others'.", "check_against_measurements": {"summary": "Against measurements on chalcogenide films and glasses, this method's mean error, and its root-mean-square error in a change, were: density 3% low and 4% (32 cases, and 1 with no value); Young's modulus 14% low and 20% (32 cases); index 7% high and 11% (18 cases); dielectric constant κ 4% high and 24% (8 cases, and 2 with no value); Tauc gap 22% low and 29% (27 cases). Over amorphous materials of all sorts, they were 1% high and 2% for 50 bond lengths, and 1% high and 13% for 53 coordination numbers. Between like materials the Tauc gap did no better than predicting no change. There were too few cases to judge dielectric constant κ. No formation energy or thermal conductivity was compared.", "properties": {"density": {"bar": "met", "least_change_taken_as_resolved": "10%"}, "Young's modulus": {"bar": "missed, with an error in a change of 20%, against a bar of 13% and 44% for predicting no change", "least_change_taken_as_resolved": "22%"}, "refractive index": {"bar": "missed, with an error in a change of 11%, against a bar of 3.5% and 22% for predicting no change", "least_change_taken_as_resolved": "13%"}, "mean bond length": {"bar": "missed, with an error in a change of 2.7% among films, against a bar of 2% and 22% for predicting no change", "least_change_taken_as_resolved": "4%"}, "mean coordination number": {"bar": "missed, with an error in a change of 13% (15% among films), against a bar of 10% and 69% for predicting no change", "least_change_taken_as_resolved": "17%"}}, "failed": {"Tauc gap, between like materials": "an error in a change of 29%, against a bar of 9% and 24% for predicting no change"}}, "atoms_in_the_cell": {"As": 18, "Ge": 31, "Se": 27, "Te": 24}, "density_g_per_cm3": 4.929, "youngs_modulus_gpa": 20.551, "mean_coordination": 2.78, "mean_bond_length_angstrom": 2.517, "formation_energy_ev_per_atom": -0.027, "static_dielectric_constant": 15.711, "refractive_index": 3.519, "tauc_gap_ev": 0.881, "bulk_modulus_gpa": 16.048, "shear_modulus_gpa": 7.987, "electronic_dielectric_constant": 10.714, "hse06_gap_between_levels_at_gamma_ev": 1.01, "failures": [], "structure_from_the_learned_potential": {"cubic_cell_side_angstrom": 14.288, "positions_angstrom": {"As": [[6.859, 7.283, 12.723], [1.069, 13.159, 2.916], [8.205, 12.859, 8.317], [8.697, 9.535, 6.872], [1.22, 11.829, 11.17], [8.425, 2.268, 2.697], [11.429, 10.964, 11.152], [6.116, 10.551, 1.135], [6.378, 3.726, 3.138], [2.356, 11.235, 13.306], [5.969, 10.534, 12.955], [12.215, 7.609, 12.419], [8.022, 5.082, 12.19], [14.023, 9.275, 9.379], [4.44, 12.48, 12.711], [2.813, 13.354, 9.991], [13.468, 9.641, 11.765], [6.619, 12.687, 4.089]], "Ge": [[1.682, 4.635, 4.943], [13.965, 5.643, 9.271], [10.137, 4.66, 5.975], [0.482, 8.589, 6.591], [9.005, 12.002, 4.116], [13.854, 13.645, 11.492], [9.82, 1.2, 10.392], [3.421, 10.508, 4.487], [3.429, 3.095, 9.262], [13.458, 0.839, 9.414], [13.182, 8.093, 0.39], [1.508, 7.623, 12.331], [8.205, 11.66, 12.983], [0.305, 10.794, 2.99], [7.096, 0.813, 4.183], [9.644, 2.493, 4.846], [13.401, 4.081, 1.453], [3.553, 5.343, 8.251], [2.494, 1.036, 11.496], [4.926, 7.173, 11.15], [12.594, 6.215, 3.895], [1.993, 13.127, 0.573], [6.218, 9.907, 6.594], [10.464, 2.69, 13.553], [2.108, 1.297, 6.091], [8.142, 9.148, 1.317], [2.96, 5.023, 0.639], [6.022, 6.324, 0.525], [9.217, 4.525, 8.971], [4.317, 8.552, 7.719], [8.576, 13.881, 11.797]], "Se": [[7.994, 2.62, 9.731], [13.888, 5.959, 11.892], [4.113, 6.932, 1.733], [2.268, 9.477, 2.727], [8.138, 5.401, 7.038], [9.881, 11.584, 6.298], [7.957, 1.528, 6.287], [12.058, 1.96, 0.854], [2.629, 10.203, 6.739], [3.216, 5.845, 12.157], [5.688, 5.974, 9.215], [0.782, 3.386, 6.728], [5.544, 9.466, 4.294], [1.86, 6.882, 8.814], [9.357, 6.259, 10.589], [12.544, 7.56, 8.606], [11.687, 6.933, 1.805], [11.838, 12.938, 12.52], [0.58, 6.804, 4.485], [4.995, 1.831, 3.702], [12.519, 3.9, 3.751], [10.846, 6.829, 5.333], [1.138, 7.352, 0.525], [3.056, 12.933, 4.207], [11.532, 2.491, 11.393], [9.664, 4.9, 14.015], [7.901, 6.828, 1.882]], "Te": [[8.303, 10.436, 9.338], [5.802, 12.523, 6.594], [10.707, 14.144, 8.447], [13.207, 10.351, 5.117], [10.587, 13.642, 2.815], [0.756, 0.785, 13.499], [0.964, 2.799, 10.275], [7.708, 12.679, 1.07], [9.664, 9.559, 13.468], [8.308, 1.185, 13.818], [11.682, 0.799, 4.846], [1.068, 13.787, 7.988], [4.029, 5.522, 5.674], [1.77, 3.365, 2.658], [5.631, 3.714, 0.571], [4.394, 1.544, 7.518], [4.468, 13.908, 0.662], [4.622, 2.499, 11.575], [4.192, 9.524, 10.253], [13.108, 10.67, 0.874], [9.55, 9.596, 3.418], [6.532, 13.832, 10.216], [11.542, 3.854, 8.018], [12.547, 11.395, 8.818]]}}, "structure_relaxed_by_dft": {"cubic_cell_side_angstrom": 14.363, "positions_angstrom": {"As": [[6.877, 7.316, 12.807], [0.997, 13.193, 2.959], [8.256, 12.917, 8.325], [8.742, 9.598, 6.78], [1.191, 11.905, 11.215], [8.469, 2.268, 2.719], [11.516, 11.063, 11.284], [6.147, 10.656, 1.089], [6.409, 3.769, 3.17], [2.335, 11.315, 13.338], [5.99, 10.668, 12.974], [12.311, 7.666, 12.482], [7.975, 5.115, 12.23], [14.118, 9.311, 9.44], [4.414, 12.608, 12.786], [2.824, 13.397, 10.034], [13.576, 9.726, 11.847], [6.676, 12.778, 4.031]], "Ge": [[1.696, 4.626, 5.015], [14.083, 5.633, 9.356], [10.204, 4.719, 5.977], [0.487, 8.56, 6.662], [9.083, 12.109, 4.082], [13.93, 13.783, 11.55], [9.863, 1.241, 10.436], [3.432, 10.573, 4.505], [3.467, 3.072, 9.312], [13.534, 0.913, 9.444], [13.284, 8.092, 0.389], [1.546, 7.669, 12.391], [8.225, 11.778, 13.033], [0.289, 10.815, 3.025], [7.127, 0.825, 4.205], [9.697, 2.523, 4.869], [13.449, 4.206, 1.462], [3.571, 5.312, 8.318], [2.564, 1.016, 11.563], [4.965, 7.187, 11.174], [12.724, 6.247, 3.961], [1.944, 13.15, 0.615], [6.248, 9.995, 6.571], [10.483, 2.755, 13.591], [2.071, 1.268, 6.163], [8.167, 9.224, 1.264], [2.982, 4.947, 0.67], [6.018, 6.364, 0.547], [9.256, 4.556, 9.009], [4.399, 8.549, 7.722], [8.651, 14.001, 11.847]], "Se": [[8.025, 2.655, 9.736], [14.0, 5.996, 11.988], [4.107, 6.855, 1.823], [2.267, 9.54, 2.742], [8.209, 5.466, 7.066], [9.955, 11.656, 6.259], [8.021, 1.517, 6.305], [12.08, 2.092, 0.821], [2.64, 10.155, 6.76], [3.285, 5.89, 12.291], [5.73, 5.909, 9.283], [0.82, 3.41, 6.85], [5.553, 9.536, 4.259], [1.916, 6.888, 8.93], [9.329, 6.298, 10.633], [12.637, 7.551, 8.717], [11.818, 6.878, 1.817], [11.926, 13.059, 12.624], [0.651, 6.826, 4.524], [5.017, 1.866, 3.733], [12.63, 3.932, 3.819], [10.967, 6.902, 5.379], [1.154, 7.387, 0.535], [3.005, 12.994, 4.247], [11.538, 2.613, 11.421], [9.591, 4.936, 14.076], [7.862, 6.945, 1.938]], "Te": [[8.389, 10.463, 9.276], [5.761, 12.613, 6.504], [10.766, 14.141, 8.563], [13.296, 10.327, 5.176], [10.704, 13.78, 2.848], [0.793, 0.79, 13.576], [1.043, 2.834, 10.411], [7.735, 12.816, 1.052], [9.65, 9.605, 13.425], [8.342, 1.232, 13.873], [11.766, 0.844, 4.914], [1.028, 13.83, 8.064], [4.05, 5.478, 5.735], [1.775, 3.38, 2.704], [5.696, 3.732, 0.597], [4.379, 1.42, 7.615], [4.425, 13.917, 0.741], [4.695, 2.501, 11.608], [4.207, 9.518, 10.241], [13.141, 10.663, 0.911], [9.618, 9.679, 3.351], [6.613, 13.903, 10.25], [11.572, 3.873, 8.049], [12.592, 11.408, 8.896]]}}, "run_times": ["melt and quench on a learned NEP in LAMMPS, and an anneal on PET-MAD-S 1.6, 6 runs (100 atoms): 988 to 1,171 s each on 4 vCPUs (AMD EPYC).", "r²SCAN+rVV10 relaxation in VASP, 6 runs (100 atoms): 268 to 1,312 s each on 16 vCPUs (AMD EPYC, Intel Xeon).", "r²SCAN response to a field in VASP, 4 runs (100 atoms): 1,253 to 4,115 s each on 16 vCPUs (AMD EPYC, Intel Xeon).", "r²SCAN+rVV10 force constants in VASP, 4 runs (100 atoms): 514 to 703 s each on 16 vCPUs (AMD EPYC, Intel Xeon).", "r²SCAN+rVV10 elastic constants in VASP, 6 runs (100 atoms): 662 to 1,943 s each on 16 vCPUs (AMD EPYC, Intel Xeon).", "HSE06 levels in VASP, 4 runs (100 atoms): 141 to 266 s each on 16 vCPUs (AMD EPYC, Intel Xeon).", "r²SCAN optical spectrum in VASP, 4 runs (100 atoms): 523 to 840 s each on 16 vCPUs (AMD EPYC)."]}